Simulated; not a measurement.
{"fragment": "Rh", "formula": "Rh", "covered_by": "N*, 6 in the cell, or 6.0 a nm²", "face": "Rh(111)", "about": "Part of a network of reactions for the thermal atomic layer deposition of Rh on itself. The slab was cut from the crystal at rev-vdW-DF2's lattice (a = 3.811 Å), and is 6.6 Å thick, with its lowest 50% of atoms held. In rev-vdW-DF2's tests of this slab with Cl, CO and an adatom, a finer k-mesh than the energies' moved an energy of adsorption by up to 0.01 eV (0.6%), a wider cell (where the site was the same) by 0.04 eV (2.1%), and more held layers by 0.06 eV (3.0%), where the percentages are of those energies' mean size. The clean slab has no moment in rev-vdW-DF2, but r²SCAN+rVV10 has a magnetic state that is 3 meV an atom lower, which isn't used.", "method": "Plane-wave PAW DFT in our DFT code. rev-vdW-DF2 made the structures and vibrations, from starts that learned potentials proposed, and r²SCAN+rVV10, optB88-vdW and RPBE are single points on those structures. optB88-vdW is close kin to rev-vdW-DF2, so their agreement shows little. RPBE has no dispersion, so it binds large fragments too weakly, to the slab and to each other. A star marks what is adsorbed. Energies are electronic, with no zero-point energy unless they say so. PET-MAD ran with D3 dispersion. The slab is Rh64, with its lowest 32 atoms held, in a cell of 1.01 nm² by 22.5 Å, with a dipole correction. Its k-mesh is 2×2 shifted for structures and 3×3 shifted for energies, which are extrapolated from a Gaussian smearing of 0.2 eV. Each energy had a search for lower electronic states. rev-vdW-DF2's also tested for a magnet, and the other methods have spin only where it found one. In a bond or a structure the slab's atoms are marked (s) and the layer's (l), and z is from the slab's highest atom under the layer alone. Atoms count as bonded within 1.22 times the sum of their covalent radii plus 0.1 Å, and hollows of different stacking aren't told apart. Wavenumbers are with the slab held still, so by the reduced mass the stretch of a bond to one of its atoms is too low, by up to about half where that atom is much the lighter. The layer is held still too, so the stretch of a heavy atom's bond to one of its light atoms can be several times too low. The layer's copies are spectators, and whatever the equation names is added to them. Every structure has that same count, which stay whole on the slab but are arranged anew, and its energy is taken against the layer alone, as its own search arranged it, which needn't be the lowest way. What is added can squeeze the spectators into the rest of a small cell, which can cost more than on a wide face at this coverage. Only a metal atom that is added, bare or in a complex, may bond to spectators, and not if one of its ligands is their like. Any other bond to one counts as another species, and so as another step. Whether such a layer would form, or last at a process's temperature, isn't tested here.", "the_layer_alone_in_rev-vdW-DF2": {"copies_by_their_bonds": {"N to 3 Rh": 6}}, "known_errors": ["Against 9 binding energies of H, O and small molecules on Ru, Rh and Ir, derived from measurements, the mean absolute error was 0.33 eV (29% of the mean size) in rev-vdW-DF2, 0.49 (43%) in r²SCAN+rVV10, 0.33 (29%) in optB88-vdW and 0.29 (25%) in RPBE. In rev-vdW-DF2, all of them were too strong. RPBE's error is mostly that of NH₃ and two alkanes, which it binds too weakly or not at all. In rev-vdW-DF2, 7 differences between them of over 0.2 eV (0.61 on average) were 25% off, and 100% had the right sign. So rev-vdW-DF2 missed our pass mark (0.2 eV and 25%, with differences under 50% off and 85% right in sign). Trends between faces are barely tested. No measured case had a halogen, a precursor or a large ligand, or was on Mo or a compound.", "That check is of clean faces. Among spectators only two values were checked, water's binding among O on Ru and CO's barrier to burning among O on Rh (with 0.44 of a layer, against the measured 0.5), and the mean absolute error was 0.18 eV (20% of the mean size) in rev-vdW-DF2, 0.33 (37%) in r²SCAN+rVV10, 0.18 (21%) in optB88-vdW and 0.27 (30%) in RPBE. These are too few for a pass.", "A lower arrangement may exist. A fragment that is no step's reactant has seldom had such a start.", "Of 161 random states and tops on covered faces, a search twice as long from another seed found one lower by over 0.1 eV for 29 (18%), by 1.12 eV at most, and only a higher one for 25. It found one for 1 of the 2 that had none.", "In 14 random cases with no spin in the narrower cells, VASP's r²SCAN+rVV10 gave the saddles' heights over their two ends within 0.008 eV of this program's on average (1.0% of their mean size), and 0.04 eV at worst."], "search": "The learned potential PET-MAD relaxed 72 starts, and then 32 changes to the lowest. Another learned potential relaxed the lowest again. DFT relaxed 3 of the proposed structures.", "reaction": "Rh(solid) → Rh*", "its_energy_eV": {"covered": {"rev-vdW-DF2": 1.07, "r²SCAN+rVV10": 1.14, "optB88-vdW": 1.02, "RPBE": 0.96, "range": "0.18 eV, 17% of their mean size (0.12 eV without RPBE)", "signs": "agree"}, "clean": {"rev-vdW-DF2": 1.55, "r²SCAN+rVV10": 1.62, "optB88-vdW": 1.47, "RPBE": 1.36}}, "rise_from_the_clean_face_eV": {"rev-vdW-DF2": -0.47, "r²SCAN+rVV10": -0.48, "optB88-vdW": -0.45, "RPBE": -0.4, "range": "0.08 eV, 18% of their mean size (0.03 eV without RPBE)", "signs": "agree"}, "in_rev-vdW-DF2": {"bonded": "Rh to 3 Rh; Rh to a spectator's N (×2)", "bonded_on_the_clean_face": "Rh to 3 Rh", "bonds_to_the_slab_Å": {"Rh1–Rh(s)": [2.6, 2.71, 2.85]}, "bader_charge_e": 0.56, "work_function_eV": {"the_layer_alone": 6.04, "with_it": 5.37}, "wavenumbers_cm-1": "72 197 219", "to_the_nearest_spectators_Å": ["Rh1–N(l) 1.85", "Rh1–N(l) 1.96", "Rh1–N(l) 3.48"], "structure_Å": "Rh1 0.00 0.00 1.96; Rh(s) -1.89 0.88 0.02; Rh(s) -0.48 -1.59 -0.19; Rh(s) 0.92 0.91 -0.30; N(l) 0.85 -1.48 1.23; N(l) -0.36 1.67 1.00; N(l) -3.34 0.04 0.98"}, "run_times": ["a search for a fragment's layers with the learned potential PET-MAD (84 atoms): 974 s on 16 vCPUs (AMD EPYC).", "anneals by molecular dynamics, and relaxations with a learned potential, and not DFT (70 atoms): 98 s on one shared H100.", "relaxations with a learned potential, and not DFT, 2 runs (70 to 71 atoms): 1 to 2 s each on one shared H100.", "rev-vdW-DF2 relaxation of a slab in our DFT code, 8 runs (70 to 71 atoms): 39 to 293 s each on 16 vCPUs (AMD EPYC, Intel Xeon).", "rev-vdW-DF2 single point on a slab in our DFT code, with a search for lower electronic states, 4 runs (70 to 71 atoms): 51 to 662 s each on 16 vCPUs (AMD EPYC, Intel Xeon).", "a search for a fragment's poses with the learned potential PET-MAD (65 atoms): 33 s on 16 vCPUs (AMD EPYC).", "a search for a fragment's poses among spectators with the learned potential PET-MAD (71 atoms): 156 s on 16 vCPUs (AMD EPYC).", "r²SCAN+rVV10 single point on a slab in our DFT code, with a search for lower electronic states, 2 runs (70 to 71 atoms): 244 to 325 s each on 16 vCPUs (Intel Xeon).", "optB88-vdW single point on a slab in our DFT code, with a search for lower electronic states, 2 runs (70 to 71 atoms): 51 to 133 s each on 16 vCPUs (AMD EPYC, Intel Xeon).", "RPBE single point on a slab in our DFT code, with a search for lower electronic states, 2 runs (70 to 71 atoms): 36 to 56 s each on 16 vCPUs (AMD EPYC, Intel Xeon).", "rev-vdW-DF2 force constants of an adsorbate by finite differences in our DFT code (71 atoms): 272 s on 16 vCPUs (Intel Xeon)."]}